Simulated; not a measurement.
{"formula": "Cr2O3", "space_group": "R-3c", "property": "the elastic constants, and the bulk, shear and Young's moduli, in a hybrid", "method": {"name": "small strains in a hybrid, starting from the crystal as relaxed in r²SCANh", "program": "dft", "run_in": "r²SCANh", "as_run": ["The DFT code strained the relaxed crystal in r²SCANh. Its stresses aren't corrected for its coarse k-mesh, since r²SCAN may not hold this insulator's state."], "in_general": "The crystal is strained slightly along each independent direction, in the hybrid that relaxed it and its own magnetic order. Each cell's atoms are relaxed on a coarse k-mesh, and r²SCAN's change of stress on a fine one corrects for that, except in a magnetic or correlated insulator, or where a strain nearly closes r²SCAN's gap. The moduli are Hill's means at 0 K. The DFT code relaxes the crystal and each strained cell's atoms, and gives the stresses. Our own scripts combine them and fit the constants."}, "notes": ["The DFT code strained the relaxed crystal in r²SCANh. Its stresses aren't corrected for its coarse k-mesh, since r²SCAN may not hold this insulator's state."], "values": {"bulk_modulus_in_GPa": 242, "shear_modulus_in_GPa": 126, "Young's_modulus_in_GPa": 322}, "structure": {"cell": {"a": 4.946, "c": 13.593}, "sites": [["Cr", "12c", 0, 0, 0.1527], ["O", "18e", 0.3061, 0, 0.25]], "relaxed_in": "r²SCANh", "starting_structure": "a measured one from the Crystallography Open Database"}, "notes_on_the_results": {"notes": ["Elastic constants in GPa (atoms relaxed under strains of about 1%, x along a and y in the plane of a and b): C₁₁ = 387, C₁₂ = 159, C₁₃ = 180, C₃₃ = 372, C₄₄ = 163, C₁₄ = −20.7.", "A polycrystal, by Hill's mean: bulk modulus 242 GPa, shear modulus 126 GPa, Young's modulus 322 GPa, Poisson's ratio 0.28."]}, "run_times": {"this_calculation": ["r²SCANh relaxation in a fixed cell for the elastic constants, 5 runs (10 atoms, 4×4×4 k-mesh, spin-polarised): from 1.8 min (3 steps) to 3.8 min (5 steps) on 16 vCPUs (AMD EPYC), summing to 13 min."]}}